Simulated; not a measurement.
{"formula": "V6RuRh5", "space_group": "P2/m", "property": "electric field gradients and quadrupole couplings", "method": {"name": "r²SCAN", "program": "dft", "known_error": "In our tests on 74 crystals, none a known magnet or with a U, 83 quadrupole couplings lay typically 10% from the measured ones, but small ones can be far off, and in four salts with nearly degenerate d orbitals Fe's Mössbauer splittings were mostly 1.6 to 3 times too large."}, "notes": ["The gradients are for atoms at rest. Vzz is the tensor's principal value of largest size. A coupling is the size of eQVzz/h, for the isotope's tabulated quadrupole moment Q (Stone, IAEA, INDC(NDS)-0833, 2021). A site's number counts its element's sites in the structure's order.", "The gradients are those of the magnetic state, whose order, uneven filling of the orbitals or slight distortion can give a site a gradient or an asymmetry that the structure's symmetry forbids. Where it makes a site's atoms differ, the largest is given. An NQR line leaves out the hyperfine field of that order, which would split it.", "The remaining notes are on the crystal's structure and ground state.", "r²SCAN can give a metal moments that are too large, or that the real one lacks, and can choose the wrong order."], "caution": "Some of these results are doubtful; see the notes after them.", "structure": {"cell": {"a": 4.453, "b": 5.589, "c": 6.542, "beta": 96.81}, "sites": [["V", "2i", 0, 0.2477, 0], ["V", "4o", 0.2818, 0.2481, 0.6907], ["Ru", "1d", 0.5, 0, 0], ["Rh", "1e", 0.5, 0.5, 0], ["Rh", "2m", 0.2186, 0, 0.3569], ["Rh", "2n", 0.2185, 0.5, 0.3539]], "relaxed_in": "r²SCAN", "starting_structure": "a calculated one from the Alexandria database"}, "values": {"sites": {"V1": {"Vzz_1e21_V_per_m2": -2.78, "asymmetry": 0.27, "Vzz_axis": "at 27° to its shortest bond (to V)", "isotope": "51V", "quadrupole_coupling_size_MHz": 3.5, "highest_NQR_line_MHz": 0.745}, "V2": {"Vzz_1e21_V_per_m2": -0.63, "asymmetry": 0.59, "Vzz_axis": "at 38° to its shortest bond (to V)", "isotope": "51V", "quadrupole_coupling_size_MHz": 0.788, "highest_NQR_line_MHz": 0.163}, "Ru": {"Vzz_1e21_V_per_m2": -2.66, "asymmetry": 0.88, "isotope": "101Ru", "quadrupole_coupling_size_MHz": 29.6, "highest_NQR_line_MHz": 7.99}, "Rh1": {"Vzz_1e21_V_per_m2": 3.46, "asymmetry": 0.09}, "Rh2": {"Vzz_1e21_V_per_m2": -1.24, "asymmetry": 0.65}, "Rh3": {"Vzz_1e21_V_per_m2": 0.79, "asymmetry": 0.3}}}, "ground_state": {"method": "r²SCAN", "program": "dft", "energy_above_hull_meV_per_atom": 25, "magnetic_order": "antiferromagnetic"}, "notes_on_the_results": {"notes": ["At V2, a coarser mesh of k-points changes the gradient by 6%.", "By Löwdin's projections, V1's d orbitals hold 3.90 electrons, and dxy + dx²−y² − (dxz + dyz)/2 − dz² is −0.25, with z along the axis of Vzz; V2's d orbitals hold 3.84 electrons, and dxy + dx²−y² − (dxz + dyz)/2 − dz² is −0.05, with z along the axis of Vzz. These counts move charge from anions to cations, so they compare only between sites with like neighbours, and to about 0.03 electron. A positive imbalance makes Vzz more positive, but uneven p orbitals, which aren't counted, often outweigh it.", "At Ru, Rh1, Rh2 and Rh3, a coarser mesh of k-points may change the gradient by up to a quarter, or by 0.04 × 10²¹ V/m² where it is small.", "Where the asymmetry is near 1, Vzz's sign and axis say little."]}, "run_times": {"this_property": ["r²SCAN single point with electric field gradients, 2 runs (12 atoms, spin-polarised): 99 s (540 k-points) and 2.5 min (1,152 k-points) on 16 vCPUs (AMD EPYC).", "r²SCAN single point (12 atoms, 540 k-points, spin-polarised): 2.0 min on 16 vCPUs (AMD EPYC).", "Together these used 99 vCPU-minutes."]}}